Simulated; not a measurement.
{"formula": "Ni2RuRh", "space_group": "I-4m2", "property": "electric field gradients and quadrupole couplings", "method": {"name": "r²SCAN", "program": "our DFT code", "known_error": "In our tests on 74 crystals, 83 quadrupole couplings of various elements lay typically 10% from the measured ones, and within 25% four times in five, though small ones can be far off."}, "notes": ["The gradients are for atoms at rest. Vzz is the tensor's principal value of largest size. A coupling is the size of eQVzz/h, for the isotope's tabulated quadrupole moment Q (Stone, IAEA, INDC(NDS)-0833, 2021). A site's number counts its element's sites in the structure's order."], "caution": "Some of these results are doubtful; see the notes after them.", "values": {"sites": {"Ni1": {"Vzz_1e21_V_per_m2": -1.61, "asymmetry": 0.0, "Vzz_axis": "along c", "isotope": "61Ni", "quadrupole_coupling_size_MHz": 6.29, "highest_NQR_line_MHz": 3.15}, "Ni2": {"Vzz_1e21_V_per_m2": -0.32, "asymmetry": 0.0, "Vzz_axis": "along c", "isotope": "61Ni", "quadrupole_coupling_size_MHz": 1.26, "highest_NQR_line_MHz": 0.631}, "Ru": {"Vzz_1e21_V_per_m2": 0.92, "asymmetry": 0.0, "isotope": "101Ru", "quadrupole_coupling_size_MHz": 10.3, "highest_NQR_line_MHz": 3.08}, "Rh": {"Vzz_1e21_V_per_m2": -0.24, "asymmetry": 0.0}}}, "structure": {"cell": {"a": 3.594, "c": 7.464}, "sites": [["Ni", "2a", 0, 0, 0], ["Ni", "2c", 0, 0.5, 0.25], ["Ru", "2b", 0, 0, 0.5], ["Rh", "2d", 0, 0.5, 0.75]], "relaxed_in": "r²SCAN", "starting_structure": "a calculated one from the Alexandria database"}, "ground_state": {"method": "r²SCAN", "program": "our DFT code", "energy_above_hull_meV_per_atom": 74, "magnetic_order": "none"}, "notes_on_the_results": {"notes": ["By Löwdin's projections, Ni1's d orbitals hold 8.78 electrons, and dxy + dx²−y² − (dxz + dyz)/2 − dz² is −0.09, with z along the axis of Vzz; Ni2's d orbitals hold 8.77 electrons, and dxy + dx²−y² − (dxz + dyz)/2 − dz² is −0.03, with z along the axis of Vzz. These counts move charge from anions to cations, so they compare only between sites with like neighbours, and to about 0.03 electron. A positive imbalance makes Vzz more positive, but uneven p orbitals, which aren't counted, often outweigh it.", "The gradient at Ni1 and Ni2 is less sure than the known error says. In our repeats of gradients over 0.3 × 10²¹ V/m² that passed our other checks, our DFT code's and VASP's sizes differed by over a quarter at 17 of 48 sites of Ni and 12 of 44 of Ir, against 4% of all others.", "At Ru and Rh, a coarser mesh of k-points may change the gradient by up to a quarter, or by 0.04 × 10²¹ V/m² where it is small."]}, "run_times": {"this_property": ["Our DFT code, r²SCAN single point with electric field gradients (4 atoms, 21,296 k-points): 61 s on 16 vCPUs (Intel Xeon).", "Our DFT code, r²SCAN single point with electric field gradients (4 atoms, 8,192 k-points): 72 s on 4 vCPUs (Intel Xeon).", "Our DFT code, r²SCAN single point (4 atoms, 4,500 k-points): 68 s on 4 vCPUs (Intel Xeon).", "Together these used 26 vCPU-minutes."]}}